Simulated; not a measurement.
{"formula": "NaSbS2", "space_group": "C2/c", "property": "relaxed structure and ground state", "method": {"name": "revPBE", "program": "dft", "in_general": "The crystal is relaxed with density functional theory in a plane-wave PAW code, using revPBE, a GGA functional, with spin. DFT starts from a learned potential's guess (PET-MAD or PET-OMat) where that lies near the starting structure, and from the starting structure too where the guess goes far. A few collinear magnetic orders are tried wherever a moment survives, and the relaxation keeps the starting symmetry unless such an order lowers it. All this is at 0 K, for perfectly ordered crystals, without zero-point energy, spin–orbit coupling, a Hubbard U or long-range dispersion forces.", "caveats": ["It was published in P-1, but has C2/c within 0.1 Å."]}, "structure": {"cell": {"a": 8.42, "b": 8.719, "c": 6.977, "beta": 123.83}, "sites": [["Na", "4e", 0, 0.1343, 0.25], ["Sb", "4e", 0, 0.5926, 0.25], ["S", "8f", 0.2188, 0.4111, 0.2354]], "relaxed_in": "revPBE", "starting_structure": "a measured one from the Crystallography Open Database", "before_relaxation": {"space_group": "P-1", "cell": {"a": 5.825, "b": 5.828, "c": 6.833, "alpha": 113.46, "beta": 113.48, "gamma": 90.07}, "sites": [["Na", "2i", 0.1338, 0.3684, 0.2495], ["Sb", "2i", 0.3972, 0.1027, 0.75], ["S", "2i", 0.1907, 0.8681, 0.2594], ["S", "2i", 0.3681, 0.6909, 0.7601]]}}, "values": {"volume_Å3_per_atom": 26.6, "density_g_per_cm3": 3.26, "formation_energy_eV_per_atom": -0.658, "band_gap_eV": 1.27, "least_direct_gap_eV": 1.33, "magnetic_order": "none"}, "measured": ["Measured at an unlisted temperature, in space group P-1: a = 5.825 Å, b = 5.828 Å, c = 6.833 Å, α = 113.46°, β = 113.48° and γ = 90.07° (Zhurnal Strukturnoi Khimii 20, 148, 1979; COD 1530128). The relaxed volume is 11.0% larger. The relaxed crystal is more symmetric than the measured one: its cell's shape differs by strains of up to 2.1%, and its atoms are displaced by up to 0.08 Å."], "notes_on_the_results": {"notes": ["Relaxed NaSbS₂: space group C2/c, 8 atoms in the primitive cell, 26.60 Å³ per atom, 3.26 g/cm³", "The crystal began in space group P-1 with 8 atoms in the primitive cell, and ended within 0.03 Å of this higher symmetry.", "Neighbours: Na has 6 S (2 at 3.02, 2 at 3.03 and 2 at 3.07 Å) [NaS₆ octahedron, angles 76 to 100°]. Sb has 4 S (2 at 2.47 and 2 at 2.81 Å, the nearest two 100° apart) [SbS₄, with angles of 87, 92, 100 and 179°]. S has 2 Sb at 2.47 and 2.81 Å and 3 Na (1 at 3.02, 1 at 3.03 and 1 at 3.07 Å). The shortest Sb–Sb distance is 3.84 Å and Na–Sb 4.00 Å.", "Formation energy: −0.658 eV per atom, from bcc Na (space group Im-3m), rhombohedral Sb (space group R-3m) and orthorhombic S₈ (space group Fddd).", "Magnetism: no moments survive from a start with parallel spins.", "Band gap (revPBE): 1.27 eV, indirect, from the zone-boundary point k = (0, 1, 0) to a point near k = (0.98, 0, −0.68). The least direct gap is 1.33 eV, at the zone-boundary point k = (0, 1, 0). Here k is in the reciprocal axes of the conventional cell."]}, "run_times": {"this_calculation": ["revPBE single point (8 atoms, 4×4×4 k-mesh, spin-polarised): 13 s on 4 vCPUs (AMD EPYC).", "revPBE relaxation, 2 runs (8 atoms): 15 s (100 k-points, 10 steps) and 19 s (180 k-points, 5 steps) on 16 vCPUs.", "revPBE single point with band energies, 6 runs (8 atoms, 48 k-points): from 5 s (bands at 30 k-points) to 23 s (bands at 198 k-points) on 4 vCPUs, summing to 76 s.", "Together these used 15 vCPU-minutes."]}}